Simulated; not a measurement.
{"formula": "AgScSe2", "space_group": "P-3m1", "property": "surface energy and band edges", "of": {"face": "(1 0 -1 2)", "termination": "Se, with AgSc at 0.31 Å beneath it as cut"}, "method": {"name": "r²SCAN on a slab, with HSE06 for the band edges that are marked so", "program": "dft", "known_error": "In our tests on ten faces, ionisation energies were on average 0.4 eV off in HSE06 and 0.8 in r²SCAN, and up to 1.1 and 1.7 too low (MgO), and seven faces' affinities 0.3 and 0.4 eV off on average, and up to 0.9 and 1.2; the surface energy is untested."}, "notes": ["The cut breaks 10.9 Ag–Se (2.87 Å), 5.4 Ag–Sc (3.31 Å) and 5.4 Sc–Se (2.72 Å) bonds per nm², for the two new faces together.", "The Ag–Sc pairs were taken for bonds by their distances alone. Here those atoms are at most weakly bonded to each other, so those pairs are better read as contacts.", "The slab is bare and stoichiometric. A learned potential (PET-OMat) chose its cut and starting positions, from which r²SCAN relaxed it, with its middle held. A reconstruction may have been missed.", "The remaining notes are on the crystal's structure and ground state.", "r²SCAN puts Cu's and Ag's filled d levels too high, so such a compound's gap is typically 0.6 to 1.1 eV too narrow, and can close."], "caution": "Some of these results are doubtful; see the notes after them.", "structure": {"cell": {"a": 3.896, "c": 6.627}, "sites": [["Ag", "1a", 0, 0, 0], ["Sc", "1b", 0, 0, 0.5], ["Se", "2d", "1/3", "2/3", 0.2683]], "relaxed_in": "r²SCAN", "starting_structure": "a calculated one from the Materials Project", "slab": {"atoms": 80, "thickness_A": 23.6, "surface_cell": {"a": 3.9, "b": 18.92, "gamma": 90.0}}}, "values": {"surface_energy_J_per_m2": 0.35, "ionisation_energy_eV": 5.46, "electron_affinity_eV": 4.48, "ionisation_energy_hse06_eV": 5.73, "electron_affinity_hse06_eV": 4.22, "gap_at_face_eV": 0.98, "tensile_surface_stress_averaged_over_directions_N_per_m": -0.1, "outer_atoms_move_out_from_slab_middle_A": {"Se": 0.04}}, "ground_state": {"method": "r²SCAN", "program": "dft", "energy_above_hull_meV_per_atom": 0, "magnetic_order": "none"}, "notes_on_the_results": {"notes": ["Relaxing forms new Ag–Se bonds of 2.88 Å in place of severed ones.", "It moves Ag atoms by up to 2.1 Å, so the values are of a face that has rearranged, and may no longer end as it was cut."]}, "run_times": {"this_property": ["The learned potential PET-OMat, first guess at the structure, which DFT may not use (4 atoms): 10 s on 4 vCPUs (AMD EPYC).", "The learned potential PET-OMat, screening and relaxations of candidate slabs, 3 runs (at most 128 atoms): from 20 s (1 face) to 2.5 min (12 faces) on 16 vCPUs, summing to 4.0 min.", "r²SCAN relaxation in a fixed cell, 6 runs (cell with vacuum): from 12 s (20 atoms, 15 k-points, 4 steps) to 73 s (80 atoms, 5 k-points, 4 steps) on 16 vCPUs (AMD EPYC), summing to 3.5 min.", "r²SCAN single point, 7 runs (cell with vacuum): from 16 s (40 atoms, 4 k-points) to 2.0 min (80 atoms, 12 k-points) on 16 vCPUs (AMD EPYC), summing to 4.3 min.", "r²SCAN single point, 5 runs: from 9 s (8 atoms, 72 k-points) to 33 s (20 atoms, 24 k-points, cell with vacuum) on 4 vCPUs (AMD EPYC), summing to 85 s.", "r²SCAN single point with band energies, 3 runs (cell with vacuum): from 28 s (28 atoms, 24 k-points, bands at 26 k-points) to 3.9 min (80 atoms, 12 k-points, bands at 15 k-points) on 16 vCPUs (AMD EPYC), summing to 5.7 min.", "r²SCAN single point with band energies, 2 runs (4 atoms, bands at 1 k-point): 5 s (108 k-points) and 6 s (196 k-points) on 4 vCPUs (AMD EPYC).", "HSE06 single point with band energies (4 atoms, 196 k-points, bands at 3 k-points): 16 s on 16 vCPUs (AMD EPYC).", "HSE06 single point (56 atoms, 4 k-points, cell with vacuum): 27 min on 32 vCPUs (AMD EPYC).", "HSE06 single point, 2 runs (cell with vacuum): 3.0 min (20 atoms, 8 k-points) and 1.8 h (40 atoms, 4 k-points) on 16 vCPUs (AMD EPYC).", "Together these used 48 vCPU-hours.", "These runs were for 3 cuts of its faces together."]}}